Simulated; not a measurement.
{"formula": "C21H15NO3", "space_group": "P-1", "property": "orbital make-up of the electronic states", "method": {"name": "r²SCAN+rVV10, with Löwdin's projections of the states", "program": "our DFT code", "known_error": "In our tests on 61 crystals, our DFT code and VASP agreed within 0.05 eV on a centre and 1 point on a share nine times in ten, but another choice of orbitals often changes a share by 10 to 60% of itself, and typically moves a centre by 0.1 eV, or by 0.3 for an early metal's d and 0.7 for a metal's p."}, "notes": ["Our DFT code projects the states on free atoms' orbitals, made orthogonal by Löwdin's method, and our own script averages over energy, so counts and shares are approximate.", "A shell's centre is the mean energy of the middle 80% of its filled states, over all its element's atoms, and its marks are the means around their 10% and 90% points. Its count includes its share of the bonds, so a formally empty shell has one too.", "What a shell has below the lowest energy that is counted, as in the 2s bands of N, O and F, is left out, so its count can be short.", "Energies are from the valence-band top, and states are counted down to −12 eV. A shell may have gaps between its marks, so its centre is a mean and needn't be a level. Weight in a distant band can pull a mark far out, and the centre too.", "The shares of the highest filled and the lowest empty state are means over any states that are degenerate with them. Those within 0.3 eV can differ, since a flatter band nearby can outweigh that state.", "The rest of the states lies in shells that aren't named, such as most elements' outer s, or in no orbital, as between the atoms.", "The remaining notes are on the crystal's structure and ground state.", "In a crystal of molecules, the gap in r²SCAN+rVV10 was typically 35 to 45% narrower than by G₀W₀ in our tests."], "values": {"filled_shells": {"C 2p": {"electrons_per_atom": 2.7, "centre_eV": -5.12, "lower_mark_eV": -9.5, "upper_mark_eV": -1.2}, "H 1s": {"electrons_per_atom": 0.7, "centre_eV": -6.02, "lower_mark_eV": -10.0, "upper_mark_eV": -3.3}, "O 2p": {"electrons_per_atom": 4.4, "centre_eV": -4.86, "lower_mark_eV": -8.8, "upper_mark_eV": -1.8}, "N 2p": {"electrons_per_atom": 3.6, "centre_eV": -3.54, "lower_mark_eV": -9.1, "upper_mark_eV": -0.7}}, "shares_within_0.3_eV_of_the_valence_band_top_percent": {"C 2p": 77, "N 2p": 12, "O 2p": 10, "the rest": 1}, "shares_within_0.3_eV_of_the_conduction_band_bottom_percent": {"C 2p": 79, "N 2p": 10, "O 2p": 7, "the rest": 3}, "shares_of_the_highest_filled_state_percent": {"C 2p": 76, "N 2p": 12, "O 2p": 11, "the rest": 1}, "shares_of_the_lowest_empty_state_percent": {"C 2p": 80, "N 2p": 9, "O 2p": 7, "the rest": 3}}, "structure": {"cell": {"a": 6.225, "b": 11.279, "c": 11.314, "alpha": 75.84, "beta": 90.33, "gamma": 74.28}, "sites": [["C", "2i", 0.0005, 0.2763, 0.4748], ["C", "2i", -0.0049, 0.9305, 0.1662], ["C", "2i", 0.0388, 0.0002, 0.2451], ["C", "2i", 0.0431, 0.2652, 0.0935], ["C", "2i", 0.0453, 0.4784, 0.677], ["C", "2i", 0.1314, 0.757, 0.8255], ["C", "2i", 0.1329, 0.8801, 0.75], ["C", "2i", 0.1495, 0.4218, 0.3208], ["C", "2i", 0.1512, 0.8185, 0.1591], ["C", "2i", 0.1743, 0.2964, 0.3989], ["C", "2i", 0.1853, 0.6251, 0.5265], ["C", "2i", 0.2081, 0.5016, 0.6017], ["C", "2i", 0.2396, 0.9551, 0.3186], ["C", "2i", 0.3019, 0.8914, 0.6751], ["C", "2i", 0.3104, 0.6499, 0.825], ["C", "2i", 0.3215, 0.4394, 0.2461], ["C", "2i", 0.3529, 0.7753, 0.2305], ["C", "2i", 0.3965, 0.8438, 0.3103], ["C", "2i", 0.3801, 0.1866, 0.0117], ["C", "2i", 0.4849, 0.7849, 0.6724], ["C", "2i", 0.4929, 0.6629, 0.7512], ["H", "2i", 0.0171, 0.1815, 0.5321], ["H", "2i", 0.0602, 0.3841, 0.7353], ["H", "2i", 0.1604, 0.0347, 0.8911], ["H", "2i", 0.1161, 0.7649, 0.0976], ["H", "2i", 0.1884, 0.5392, 0.9389], ["H", "2i", 0.2755, 0.0092, 0.3796], ["H", "2i", 0.3169, 0.6423, 0.4682], ["H", "2i", 0.3038, 0.9834, 0.6177], ["H", "2i", 0.3092, 0.5319, 0.1852], ["H", "2i", 0.3043, 0.2113, 0.9187], ["H", "2i", 0.3553, 0.4253, 0.5983], ["H", "2i", 0.4461, 0.2633, 0.024], ["H", "2i", 0.4746, 0.6884, 0.2237], ["H", "2i", 0.5114, 0.0971, 0.03], ["H", "2i", 0.5526, 0.811, 0.3672], ["O", "2i", 0.0321, 0.3697, 0.0229], ["O", "2i", 0.2175, 0.1649, 0.0978], ["O", "2i", 0.3233, 0.5333, 0.8907], ["N", "2i", 0.3534, 0.197, 0.4012]], "relaxed_in": "r²SCAN+rVV10", "starting_structure": "a measured one from the Crystallography Open Database"}, "ground_state": {"method": "r²SCAN+rVV10", "program": "our DFT code", "energy_above_hull_meV_per_atom": 198, "magnetic_order": "none"}, "notes_on_the_results": {"notes": ["The remaining notes are on the crystal's structure and ground state.", "Its volume ends 7% smaller than in the measured structure from which it began. The calculation leaves out thermal and zero-point expansion."]}, "run_times": {"this_property": ["Our DFT code, r²SCAN+rVV10 single point with density of states (80 atoms, 45 k-points, 300-point k-mesh for the density of states): 5.1 min on 16 vCPUs (Intel Xeon)."]}}